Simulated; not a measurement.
{"formula": "K4Al3Si3O12Cl", "space_group": "P-43n", "property": "piezoelectric response", "method": {"name": "r²SCAN, from the Berry phases and stresses of strained cells, the Born charges and the vibrations at Γ, at 0 K", "program": "dft", "known_error": "In our tests of r²SCAN on three crystals like wurtzite, d₃₃ was 2 to 20% from the measured one, and a soft crystal's coefficients, or those whose electrons' and atoms' parts largely cancel, can be much further off."}, "notes": ["The coefficients are the independent ones of one domain, in Voigt's notation, with x along a and y in the plane of a and b. e is for a held strain, and d for a free crystal. Both change sign in the inverted crystal.", "The remaining notes are on the crystal's structure and ground state.", "The gap in r²SCAN is typically 20 to 30% too narrow, by our tests."], "caution": "Some of these results are doubtful; see the notes after them.", "values": {"largest_longitudinal_e_C_per_m2": 0.01, "largest_longitudinal_d_pC_per_N": 0.1, "largest_shear_d_pC_per_N": 0.2, "size_of_hydrostatic_d_pC_per_N": 0.0, "largest_longitudinal_g_mV_m_per_N": 3.3, "largest_thickness_coupling_k2_percent": 0.0, "largest_shear_thickness_coupling_k2_percent": 0.0, "largest_clamped_film_e31f_C_per_m2": 0.01, "largest_harvesting_figure_GPa": 0.0, "e_C_per_m2": {"e14": -0.01}, "d_pC_per_N": {"d14": -0.2}, "elastic_constants_GPa": {"C11": 117, "C12": 61.5, "C44": 41.5}}, "structure": {"cell": {"a": 9.283}, "sites": [["K", "8e", 0.1878, 0.1878, 0.1878], ["Al", "6c", 0.25, 0.5, 0], ["Si", "6d", 0.25, 0, 0.5], ["O", "24i", 0.0207, 0.3557, 0.6536], ["Cl", "2a", 0, 0, 0]], "relaxed_in": "r²SCAN", "starting_structure": "a calculated one from the Materials Project"}, "ground_state": {"method": "r²SCAN", "program": "dft", "energy_above_hull_meV_per_atom": 3, "magnetic_order": "none"}, "notes_on_the_results": {"notes": ["The longitudinal e is largest in size along [111], at −0.01 C/m². Of that, −0.01 comes from the electrons with the atoms held, and 0.00 from the atoms' shifts.", "A plate's most nearly longitudinal thickness vibration has a coupling k² of under 0.1%, however the plate is cut. A shear thickness vibration's k² is under 0.1% in any cut.", "In a film that its substrate holds in the plane, the transverse coefficient e₃₁,f, which is the charge on its faces for a stretch in the plane, is up to 0.01 C/m² in size, with the film's normal along (x, y, z) = (0.52, 0.52, 0.68). The harvesting figure e₃₁,f²/ε is under 0.1 GPa.", "In size, the largest longitudinal d is 0.1 pC/N, along [111]. The largest voltage coefficient g of a plate with electrodes on its faces, which is d over the free crystal's permittivity, both along its normal, is 3.3 mV m/N, along [111]. The largest shear coefficient of any cut is 0.2 pC/N in size, with the field along [001], and the shear in the plane normal to the field. The crystal isn't polar, so an equal pressure on all sides gives no polarisation.", "No total e here reaches 0.1 C/m², and two programs' values can differ by 0.02 C/m², so e and the figures that follow from it are rough."]}, "run_times": {"this_property": ["r²SCAN DFPT Γ-point phonons, permittivity and Born charges with their ground state (46 atoms, 3×3×3 k-mesh, further k-points of its own for the field's response): 1.9 min on 16 vCPUs (AMD EPYC).", "r²SCAN single point with Berry-phase polarisation (46 atoms, 3×3×3 k-mesh): 13 s on 4 vCPUs (AMD EPYC).", "r²SCAN single point with Berry-phase polarisation, 2 runs (46 atoms, 3×3×3 k-mesh): 16 to 20 s each on 16 vCPUs (AMD EPYC).", "Together these used 40 vCPU-minutes."]}}